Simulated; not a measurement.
{"formula": "Ba2In", "space_group": "Pnma", "property": "surface energy and work function", "of": {"face": "(1 0 0)", "terminations": ["Ba, with In at 0.52 Å beneath it as cut", "Ba, with Ba at 0.33 Å beneath it as cut"]}, "method": {"name": "r²SCAN on a slab", "program": "dft"}, "notes": ["The cut breaks 15.4 Ba–Ba (4.08 to 4.43 Å) and 10.8 Ba–In (3.62 to 4.23 Å) bonds per nm², for the two new faces together.", "The slab's two sides differ, so its energy and stress are their means, and any pair of numbers is in the order of the terminations.", "The slab is bare and stoichiometric. A learned potential (PET-OMat) chose its cut and starting positions, from which r²SCAN relaxed it, with its middle held."], "caution": "Some of these results are doubtful; see the notes after them.", "values": {"mean_surface_energy_J_per_m2": null, "work_function_eV": null}, "structure": {"cell": {"a": 8.243, "b": 5.926, "c": 10.975}, "sites": [["Ba", "4c", 0.0198, 0.25, 0.1899], ["Ba", "4c", 0.1729, 0.25, 0.5752], ["In", "4c", 0.2361, 0.25, 0.8955]], "relaxed_in": "r²SCAN", "starting_structure": "a calculated one from the Materials Project", "slab": {"atoms": 24, "thickness_A": 16.5, "surface_cell": {"a": 5.93, "b": 10.98, "gamma": 90.0}}}, "ground_state": {"method": "r²SCAN", "program": "dft", "energy_above_hull_meV_per_atom": 10, "magnetic_order": "ferromagnetic", "kind_of_order_is_decided_in_this_method": false}, "notes_on_the_results": {"notes": ["More than 3.5 Å below the face, neighbouring atoms move 0.5 Å against each other as the slab relaxes, so it may no longer be a piece of this crystal. So its figures are unreliable, and none is given as a value.", "The remaining notes are on the crystal's structure and ground state.", "Learned potentials relaxed some other structures of this formula and put them higher, and DFT didn't calculate them, so one may still be lower.", "The magnetic order is undecided, since the lowest states are too close to rank with confidence. DFT often gives a metal weak moments that the real one lacks, so this one's may not be real."], "on_the_method": {"known_error": "None applies, since it gives no value."}}, "run_times": {"this_property": ["The learned potential PET-OMat, first guess at the structure, which DFT may not use (12 atoms): 9 s on 4 vCPUs (AMD EPYC).", "The learned potential PET-OMat, screening and relaxations of candidate slabs, 3 runs (at most 96 atoms): from 27 s (1 face) to 3.4 min (13 faces) on 16 vCPUs, summing to 4.7 min.", "r²SCAN relaxation in a fixed cell, 4 runs (spin-polarised, cell with vacuum): from 94 s (12 atoms, 35 k-points, 5 steps) to 14 min (24 atoms, 28 k-points, 7 steps) on 16 vCPUs (AMD EPYC), summing to 28 min.", "r²SCAN single point, 10 runs (spin-polarised): from 95 s (12 atoms, 400 k-points) to 6.1 min (48 atoms, 20 k-points, cell with vacuum) on 16 vCPUs (AMD EPYC), summing to 31 min.", "Together these used 17 vCPU-hours.", "These runs were for 4 cuts of its faces together."]}}